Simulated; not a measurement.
{"formula": "AgAsS2", "space_group": "R-3", "property": "relaxed structure and formation energy", "method": {"name": "r²SCAN", "program": "dft", "known_error": "On compounds other than oxides and halides in our tests, it missed measured formation enthalpies by 0.06 eV per atom and volumes by 1.6% on average. Its competing phases and elements may have used one too. Put on one zero, their energies agreed within 0.13 meV per atom in nine of ten, but about one magnetic run in fifty ended in another state."}, "notes": ["A learned potential took the relaxation's first steps, and DFT finished it. No distortion of lower symmetry was looked for, except any that an order of spins or orbitals brings, so the crystal may be unstable against one.", "The hull is built from a list of measured and predicted phases of these elements, in the same method. Most of those were relaxed by a learned potential and then loosely by DFT, which in a few left the potential's cell as it was.", "In our tests the cohesive energies of 22 transition metals missed by 0.4 eV per atom on average, and a compound carries its elements' errors in proportion.", "A label such as S1 counts that element's sites, in the structure's order.", "The formation energy is relative to fcc Ag, black As (not its usual form) and orthorhombic S₈.", "r²SCAN puts Cu's and Ag's filled d levels too high, so such a compound's gap is typically 0.6 to 1.1 eV too narrow, and can close."], "values": {"formation_energy_eV_per_atom": -0.177, "energy_above_hull_meV_per_atom": 0, "cohesive_energy_eV_per_atom": 3.09, "band_gap_eV": 1.71, "gap_is_direct": false, "least_direct_gap_eV": 1.83, "density_g_per_cm3": 4.64, "volume_Å3_per_atom": 22.09, "magnetic_order": "none", "dimensions_of_bonding": 3, "is_polar": false, "nearest_neighbours_Å": {"As–S": 2.23, "Ag–S": 2.61}, "neighbours": {"Ag": "6 S (4 at 2.61 to 2.72 and 2 at 3.07 to 3.29 Å) [AgS₆ octahedron, uneven bonds, angles 68 to 112°]", "As": "3 S (1 at 2.23, 1 at 2.30 and 1 at 2.32 Å) [AsS₃ trigonal pyramid]", "S1": "1 As at 2.23 Å and 3 Ag (1 at 2.61, 1 at 2.62 and 1 at 2.72 Å)", "S2": "2 As at 2.30 and 2.32 Å (100° apart) and 3 Ag (1 at 2.66, 1 at 3.07 and 1 at 3.29 Å)"}, "shortest_distances_of_other_pairs_Å": {"Ag–As": 3.59, "Ag–Ag": 3.72}, "lowest_mixture_of_other_formulas": [{"formula": "Ag3AsS3", "space_group": "C2/c", "share_of_atoms": 0.583, "formation_energy_eV_per_atom": -0.17, "structure_is_from": "the Materials Project"}, {"formula": "As2S3", "space_group": "P2_1/c", "share_of_atoms": 0.417, "formation_energy_eV_per_atom": -0.168, "structure_is_from": "the Materials Project"}], "energy_above_that_mixture_meV_per_atom": -8}, "measured": ["Measured at an unlisted temperature: a = 13.980 Å and c = 9.120 Å (Matsumoto and Nowacki, Zeitschrift für Kristallographie 129, 163, 1969; COD 9008166). The relaxed volume is 3.0% larger. In the measured cell, the relaxed fractional coordinates put every atom within 0.11 Å of its measured place.", "Measured on AgAsS2 (phase not stated): band gap 2.11 eV (295 K, indirect, polarization parallel to crystal axis, indirect absorption edge).", "Measured on AgAsS2 (phase not stated): band gap 2.08 eV (295 K, indirect, polarization perpendicular to crystal axis, indirect absorption edge).", "Measured on AgAsS2 (phase not stated): band gap 1.95 eV.", "Measured: density 4.77 g/cm³ (trechmannite, synthetic, X-ray density).", "Measured: density 4.7 g/cm³ (trechmannite).", "Measured on AgAsS2 (phase not stated): smallest direct gap 2.14 eV (293 K, photoconductivity spectral maximum).", "Measured: volume 21.44 Å³/atom (diffraction)."], "structure": {"cell": {"a": 13.924, "c": 9.473}, "sites": [["Ag", "18f", -0.0013, 0.4144, 0.1805], ["As", "18f", 0.0443, 0.8801, 0.7995], ["S", "18f", 0.0244, 0.5839, 0.329], ["S", "18f", 0.0424, 0.8811, 0.3161]], "relaxed_in": "r²SCAN", "before_relaxation": {"source": "a measured one from the Crystallography Open Database", "space_group": "R-3", "cell": {"a": 13.98, "c": 9.12}, "sites": [["Ag", "18f", 0.0003, 0.4159, 0.1787], ["As", "18f", 0.0445, 0.8811, 0.8106], ["S", "18f", 0.0275, 0.584, 0.3329], ["S", "18f", 0.0424, 0.8842, 0.3114]]}}, "notes_on_the_results": {"notes": ["Through its 6 S, Ag shares edges with 5 Ag and 2 As, and corners with 2 Ag (Ag–S–Ag 145°) and 5 As. Through its 3 S, As shares edges with 2 Ag, and corners with 5 Ag and 2 As (As–S–As 100°).", "Another structure of this formula, in space group C2/c, lies 3 meV per atom above the crystal, which counts as a tie, and its volume is about 3% larger.", "No moments survive from a start with parallel spins.", "The band gap is indirect, from a point near k = (0.87, −0.5, 0.07) to the zone-boundary point k = (0.5, 0, 0.5). The least direct gap lies at a point near k = (0.07, 0.53, 0.53). Here k is in the reciprocal axes of the conventional cell."]}, "run_times": {"relaxation_and_ground_state": ["r²SCAN single point, 2 runs (24 atoms): 22 s (3×3×3 k-mesh, spin-polarised) and 64 s (100 k-points) on 4 vCPUs (Intel Xeon).", "r²SCAN relaxation (24 atoms, 3×3×3 k-mesh, 6 steps): 17 s on 4 vCPUs (AMD EPYC 9R45).", "r²SCAN single point with band energies, 3 runs (24 atoms, 3×3×3 k-mesh): from 15 s (bands at 48 k-points) to 23 s (bands at 95 k-points) on 16 vCPUs (AMD EPYC), summing to 54 s.", "Together these used 21 vCPU-minutes."]}}